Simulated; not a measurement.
{"formula": "La2Cu4ZnAl3", "space_group": "P-4m2", "property": "relaxed structure and formation energy", "method": {"name": "r²SCAN", "program": "dft", "known_error": "On alloys and other crystals with few anions or none in our tests, it missed measured formation enthalpies by 0.05 eV per atom and volumes by 1.5% on average. Its competing phases and elements may have used any of our builds. Put on one zero, their energies agreed within 0.13 meV per atom in nine of ten, but about one magnetic run in fifty ended in another state."}, "notes": ["A learned potential took the relaxation's first steps, and DFT finished it. No distortion of lower symmetry was looked for, except any that an order of spins or orbitals brings, so the crystal may be unstable against one.", "The hull is built from a list of measured and predicted phases of these elements, in the same method. Most of those were relaxed by a learned potential and then loosely by DFT, which in a few left the potential's cell as it was.", "In our tests the cohesive energies of 22 transition metals missed by 0.4 eV per atom on average, and a compound carries its elements' errors in proportion.", "The states at the Fermi level are averaged over about 0.1 eV.", "A label such as Cu1 counts that element's sites, in the structure's order.", "The formation energy is relative to double hcp La, fcc Cu, hcp Zn and fcc Al.", "Our list of phases has no other structure of this formula, so none was compared."], "values": {"formation_energy_eV_per_atom": -0.354, "energy_above_hull_meV_per_atom": 57, "cohesive_energy_eV_per_atom": 3.92, "band_gap_eV": 0.0, "states_at_fermi_level_per_eV_per_atom": 0.72, "unenhanced_sommerfeld_coefficient_mJ_per_K2_per_mol_of_atoms": 1.7, "density_g_per_cm3": 6.05, "volume_Å3_per_atom": 18.6, "magnetic_order": "none", "dimensions_of_bonding": 3, "is_polar": false, "nearest_neighbours_Å": {"Cu–Al": 2.46, "Cu–Zn": 2.5, "La–Cu": 3.24}, "neighbours": {"La": "8 Cu (4 at 3.24 and 4 at 3.34 Å), 6 Al at 3.31 Å and 2 Zn at 3.31 Å", "Cu1 and Cu2": "4 Al at 2.49 Å, 4 Cu at 3.09 Å and 4 La at 3.24 Å", "Cu3": "3 Al (1 at 2.46 and 2 at 2.50 Å), 2 Zn at 2.50 Å and 4 La at 3.34 Å", "Zn": "4 Cu at 2.50 Å, 4 Al at 3.09 Å and 4 La at 3.31 Å", "Al1": "4 Cu at 2.50 Å, 4 Zn at 3.09 Å and 4 La at 3.31 Å", "Al2": "5 Cu (1 at 2.46 and 4 at 2.49 Å) and 4 La at 3.31 Å"}, "shortest_distances_of_other_pairs_Å": {"Al–Al": 3.92}, "lowest_mixture_of_other_formulas": [{"formula": "La2Cu5Al5", "space_group": "Pmmm", "share_of_atoms": 0.4, "formation_energy_eV_per_atom": -0.451, "structure_is_from": "Alexandria"}, {"formula": "LaCu3Al2", "space_group": "Cmmm", "share_of_atoms": 0.4, "formation_energy_eV_per_atom": -0.401, "structure_is_from": "the Materials Project"}, {"formula": "LaZn2", "space_group": "Imma", "share_of_atoms": 0.15, "formation_energy_eV_per_atom": -0.4, "structure_is_from": "the Materials Project"}, {"formula": "LaCu2", "space_group": "P6/mmm", "share_of_atoms": 0.05, "formation_energy_eV_per_atom": -0.195, "structure_is_from": "the Materials Project"}], "energy_above_that_mixture_meV_per_atom": 57}, "structure": {"cell": {"a": 4.365, "c": 9.763}, "sites": [["La", "2g", 0, 0.5, 0.2448], ["Cu", "1a", 0, 0, 0], ["Cu", "1b", 0.5, 0.5, 0], ["Cu", "2g", 0, 0.5, 0.6246], ["Zn", "1c", 0.5, 0.5, 0.5], ["Al", "1d", 0, 0, 0.5], ["Al", "2g", 0, 0.5, 0.8764]], "relaxed_in": "r²SCAN", "before_relaxation": {"source": "a calculated one from the Alexandria database", "space_group": "P-4m2", "cell": {"a": 4.359, "c": 9.93}, "sites": [["La", "2g", 0, 0.5, 0.2446], ["Cu", "1a", 0, 0, 0], ["Cu", "1b", 0.5, 0.5, 0], ["Cu", "2g", 0, 0.5, 0.627], ["Zn", "1c", 0.5, 0.5, 0.5], ["Al", "1d", 0, 0, 0.5], ["Al", "2g", 0, 0.5, 0.8745]]}}, "notes_on_the_results": {"notes": ["No lower state came from starting with parallel or opposed spins. The first, coarse run had moments, which died in the relaxation."]}, "run_times": {"relaxation_and_ground_state": ["The learned potential PET-MAD, first guess at the structure, which DFT may not use (10 atoms): 12 s on 4 vCPUs (AMD EPYC).", "r²SCAN single point, 8 runs (10 atoms): from 14 s (192 k-points, light settings) to 37 s (192 k-points, spin-polarised, light settings) on 4 vCPUs (AMD EPYC), summing to 3.1 min.", "r²SCAN single point, 4 runs (20 atoms, spin-polarised, light settings): from 21 s (98 k-points) to 31 s (96 k-points) on 16 vCPUs (AMD EPYC), summing to 1.7 min.", "r²SCAN relaxation, 2 runs (10 atoms, 196 k-points, spin-polarised, 5 steps): 31 to 32 s each on 16 vCPUs (AMD EPYC).", "r²SCAN single point with band energies (10 atoms, 256 k-points, bands at 126 k-points): 9 s on 16 vCPUs (AMD EPYC).", "Together these used 59 vCPU-minutes."]}}